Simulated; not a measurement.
{"formula": "Ag2NiTi2Se6", "space_group": "P-31m", "property": "magnetic ordering temperature, exchange couplings and magnons", "method": {"name": "r²SCAN fit to collinear orders' energies, with a classical Monte Carlo", "program": "The DFT code and UppASD 6.0.2", "known_error": "On insulators in our tests, it came within a quarter of the measured ordering temperature for 8 of 17, and was mostly too high."}, "notes": ["The couplings are from the energies of collinear orders, with the relaxed crystal held. 6 runs were made, in cells of up to 22 atoms. The k-meshes have 45 to 48 points.", "They are fitted to E = −Σ J e·e over pairs of unit vectors, so a positive J favours parallel spins. There are 3 couplings, out to 9.1 Å, which take in those of longer bonds. The fit has no separate term for one bond within that reach, at 9.15 Å, so its coupling is either missing or taken in by others. They have as many terms as there are energies, so nothing tests the fit.", "The magnons are from linear spin-wave theory without anisotropy.", "The Curie–Weiss temperature is much rougher than an ordering temperature, and can have the wrong sign where couplings compete.", "A coupling's neighbours are the number of such pairs that an atom of its first site has, on average.", "With the same couplings, quantum spins S would have mean-field and Curie–Weiss temperatures (S + 1)/S times as large as these classical ones.", "For Cr, Mn, Fe and Ni, r²SCAN's couplings are about 1.2 to 2.2 times too strong (judging by Alaei et al., arXiv:2504.15764). Classical spins order too low, which partly hides that in the temperature.", "The remaining notes are on the crystal's structure and ground state.", "r²SCAN's large moments can open a gap in a chalcogenide or pnictide of Fe, Co or Ni that is really a metal, as FeSe is, though a real gap may also be over twice as wide.", "r²SCAN can choose the wrong magnetic order, or give one to a crystal that really has none."], "structure": {"cell": {"a": 6.362, "c": 6.576}, "sites": [["Ag", "2c", "1/3", "2/3", 0], ["Ni", "1b", 0, 0, 0.5], ["Ti", "2d", "1/3", "2/3", 0.5], ["Se", "6k", 0.3259, 0, 0.2807]], "relaxed_in": "r²SCAN", "starting_structure": "a calculated one from the Alexandria database"}, "values": {"neel_temperature_K": 54, "mean_field_temperature_K": 67, "curie_weiss_temperature_K": 18, "model_keeps_the_order": true, "magnon_bandwidth_meV": 23, "fastest_magnon_speed_km_per_s": 7.0, "mean_spins_with_what_they_induce_μB": {"Ni": 2.0}, "chief_couplings": [{"pair": "Ni–Ni", "distance_Å": 6.36, "neighbours": 6, "spins": "parallel", "J_meV": 1.83}, {"pair": "Ni–Ni", "distance_Å": 6.58, "neighbours": 2, "spins": "opposed", "J_meV": -0.39}, {"pair": "Ni–Ni", "distance_Å": 9.15, "neighbours": 6, "spins": "opposed", "J_meV": -0.92}]}, "ground_state": {"method": "r²SCAN", "program": "dft", "energy_above_hull_meV_per_atom": 52, "magnetic_order": "antiferromagnetic"}, "notes_on_the_results": {"notes": ["All of one atom's couplings add up to: Ni +17.3 meV. In such a sum each counts as positive where it favours this order. In the model, parallel spins lie 6.3 meV per spin above this order, with the structure held.", "In the model this order is stable against every small turn, so no spiral, canting or other order lies lower."]}, "run_times": {"this_property": ["r²SCAN single point, 2 runs (22 atoms, 48 k-points, spin-polarised): 18 to 27 s each on 4 vCPUs (AMD EPYC).", "r²SCAN single point, 4 runs (22 atoms, spin-polarised): from 20 s to 29 s (both of those: 45 k-points) on 16 vCPUs (Intel Xeon), summing to 98 s.", "UppASD, classical Heisenberg Monte Carlo temperature scan with the model's ground state and spin waves (2 spins and 14 couplings per cell, supercells of some thousands of spins): 17 s on 16 vCPUs (AMD EPYC).", "Together these used 34 vCPU-minutes."]}}